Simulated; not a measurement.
{"formula": "NaCu3F7", "space_group": "C2/c", "property": "lattice thermal conductivity", "of": {"temperature_K": 300}, "method": {"name": "the phonons' Boltzmann equation with three-phonon, four-phonon and isotope scattering but none by spins, and wave-like tunnelling between branches, on forces from r²SCAN", "program": "The DFT code, phono3py 4.13 and FourPhonon 1.3, with our own scripts for the force constants", "known_error": "In our test of r²SCAN near 300 K on 7 crystals with such strongly damped phonons, it was typically a factor of 1.4 from the measured value, and mostly too low. None of those was a metal or a magnet, or held hydrogen."}, "notes": ["The conductivity is a mean over directions, for the perfect lattice as it is at 0 K, whether or not that survives to this temperature.", "The force constants were fitted to the forces in 70 randomly displaced supercells, with Born charges found by perturbation theory with PBEsol+U, on the crystal as relaxed in that, with a U of 7 eV on Cu.", "The forces are those of the antiferromagnetic state that was calculated, at 0 K. Heat that the spins carry is left out, and so is their scattering of phonons. That scattering would lower the lattice's part, above all where the spins are disordered. In our test at 300 K, MnF₂, MnO and MnTe, and NiO and Fe₂O₃ with a U, came out at 0.7 to 1.4 times their measured conductivities, but Cr₂O₃ at 3.4 times.", "The strongest bonds set the cubic forces' share, which says little of a loosely held atom.", "The carriers' medians are weighted by the heat that each mode carries, and that of the free path needn't be the product of the other two. These medians follow whichever modes still carry the heat, so more scattering can raise them.", "The carriers' speed along a direction is only its part that way, and the figures that name no direction are of the mean.", "Branches are counted from the lowest at each wavevector.", "The phonons' mesh has 294 wavevectors, and a listed mode's share of the heat is that of all its equivalent wavevectors together. The modes nearest Γ also stand for the longer waves that the mesh misses, so their shares, and those of the lowest frequencies, depend on the mesh. The four-phonon rates are sampled at random, so the lifetime and share of a mode that is scattered mostly that way can be far off.", "Tunnelling between branches is in the conductivity, and is left out of the shares of the heat and of the medians.", "An element's sites are numbered in the order in which the structure lists them.", "The heat capacity and the diffusivity too are the vibrations' alone.", "Wavevectors q are in the reciprocal axes of the conventional cell.", "The remaining notes are on the crystal's structure and ground state.", "r²SCAN can choose the wrong magnetic order, or give one to a crystal that really has none."], "caution": "Some of these results are doubtful; see the notes after them.", "structure": {"cell": {"a": 12.066, "b": 7.292, "c": 6.894, "beta": 120.65}, "sites": [["Na", "4a", 0, 0, 0], ["Cu", "4b", 0, 0.5, 0], ["Cu", "4c", 0.25, 0.25, 0], ["Cu", "4d", 0.25, 0.25, 0.5], ["F", "4e", 0, 0.3936, 0.25], ["F", "8f", 0.0947, 0.2948, -0.0027], ["F", "8f", 0.1545, 0.0357, 0.3938], ["F", "8f", 0.1724, 0.2971, 0.6822]], "relaxed_in": "r²SCAN", "starting_structure": "a measured one from the Crystallography Open Database"}, "values": {"conductivity_W_per_m_K": 1.6, "conductivity_by_axis_W_per_m_K": {"a": 2.0, "b": 1.2, "c": 2.3}, "principal_conductivities_W_per_m_K": [1.1, 1.2, 2.5], "isotopically_pure_conductivity_W_per_m_K": 1.6, "conductivity_in_100_nm_grains_W_per_m_K": 1.5, "conductivity_by_axis_within_one_100_nm_grain_W_per_m_K": {"a": 1.8, "b": 1.1, "c": 2.1}, "frequency_below_which_heat_is_carried_in_100_nm_grains_cm-1": {"50%": 60, "90%": 348}, "percent_of_heat_by_the_lowest_three_branches_in_100_nm_grains": 51, "lattice_thermal_diffusivity_mm2_per_s": 0.53, "isochoric_heat_capacity_MJ_per_m3_K": 3.0, "heat_carriers": {"median_free_path_nm": 6.9, "median_speed_km_per_s": 2.2, "median_lifetime_ps": 2.7, "percent_of_heat_capacity_that_carries_half_the_heat": 0.61}, "heat_carriers_along_the_best_direction": {"median_speed_km_per_s": 1.8, "median_lifetime_ps": 1.7, "percent_of_heat_capacity_that_carries_half_the_heat": 0.58}, "heat_carriers_along_the_worst_direction": {"median_speed_km_per_s": 1.4, "median_lifetime_ps": 2.7, "percent_of_heat_capacity_that_carries_half_the_heat": 0.41}, "frequency_below_which_heat_is_carried_cm-1": {"50%": 52, "90%": 322}, "percent_of_heat_by_frequency_cm-1": {"0 to 50": 49, "50 to 100": 23, "100 to 150": 8, "150 to 200": 3, "200 to 250": 3, "250 to 300": 2, "300 to 350": 3, "350 to 400": 2, "400 to 450": 2, "over 450": 4}, "percent_of_heat_by_branch": {"1": 24, "2": 20, "3": 13, "4": 6, "5": 2, "6": 2, "7 to 66": 34}, "modes_that_carry_the_most_heat": [{"branch": 4, "at": "q = (1/3, 0, −1/7)", "equivalent_wavevectors": 2, "frequency_cm-1": 60, "speed_km_per_s": 5.9, "lifetime_ps": 4.3, "percent_of_heat": 3.8}, {"branch": 1, "at": "q = (0, 1/7, 0)", "equivalent_wavevectors": 2, "frequency_cm-1": 14, "speed_km_per_s": 2.2, "lifetime_ps": 38, "percent_of_heat": 2.9}, {"branch": 1, "at": "q = (1/3, 1/7, −1/7)", "equivalent_wavevectors": 4, "frequency_cm-1": 26, "speed_km_per_s": 2.3, "lifetime_ps": 13, "percent_of_heat": 2.7}, {"branch": 1, "at": "q = (0, 0, 1/7)", "equivalent_wavevectors": 2, "frequency_cm-1": 17, "speed_km_per_s": 2.2, "lifetime_ps": 25, "percent_of_heat": 2.6}, {"branch": 2, "at": "q = (0, 0, 1/7)", "equivalent_wavevectors": 2, "frequency_cm-1": 22, "speed_km_per_s": 2.7, "lifetime_ps": 16, "percent_of_heat": 2.6}, {"branch": 2, "at": "q = (0, 1/7, 0)", "equivalent_wavevectors": 2, "frequency_cm-1": 17, "speed_km_per_s": 2.5, "lifetime_ps": 23, "percent_of_heat": 2.4}, {"branch": 1, "at": "q = (1/3, 0, −1/7)", "equivalent_wavevectors": 2, "frequency_cm-1": 25, "speed_km_per_s": 2.5, "lifetime_ps": 15, "percent_of_heat": 2.4}, {"branch": 3, "at": "q = (1/3, 0, 0)", "equivalent_wavevectors": 2, "frequency_cm-1": 49, "speed_km_per_s": 4.5, "lifetime_ps": 5.1, "percent_of_heat": 2.4}], "heat_capacity_weighted_anharmonic_linewidth_percent_of_frequency": 7.5, "that_linewidth_without_four_phonon_scattering_percent": 5.0, "cubic_forces_at_classical_thermal_displacements_percent_of_harmonic": 23, "four_phonon_percent_of_heat_carrying_phonons_scattering": 23, "tunnelling_percent_of_conductivity": 42}, "ground_state": {"method": "r²SCAN", "program": "dft", "energy_above_hull_meV_per_atom": 1, "magnetic_order": "antiferromagnetic"}, "notes_on_the_results": {"notes": ["The direction of the lowest principal value lies 21° from the normal to b and c.", "The conductivity would be 22% higher without four-phonon scattering, and unchanged in the relaxation-time approximation.", "Our own correction for the longest sound waves, which phono3py's mesh samples poorly, gives 10% of the conductivity.", "The grains' walls are taken to scatter every phonon. The conductivity in grains includes 0.68 W/(m K) of tunnelling, which was calculated again with the walls' scattering added to the modes' widths. The values by axis within one grain include tunnelling.", "Tunnelling isn't calculated again for the mean values without four-phonon scattering and with one isotope of each element, but is held at 0.67 W/(m K).", "By the fitted force constants, the lowest optical mode at Γ is 61 cm⁻¹, with 100% of its kinetic energy on F (61% on F1 and 30% on F2); and the lowest mode of the waves that double the cell, at the zone-boundary point q = (1, 0, 0), is 48 cm⁻¹, with 64% of its kinetic energy on F (37% on F4 and 23% on F3) and 31% on Na. A mode can be low because its atoms are heavy, so these shares needn't show which atom is held most loosely.", "At 300 K its phonons are strongly damped. Heat then also shifts their frequencies, which is left out, and can change the value by a third or more.", "A separate calculation of its harmonic spectrum, by frozen waves, found no imaginary mode at its own wavevectors.", "The remaining notes are on the crystal's structure and ground state.", "Without a U, the gap in r²SCAN of a compound with moments on an open d shell can be several times too narrow."]}, "run_times": {"this_property": ["Drawing of randomly displaced supercells: 3 s on 4 vCPUs (Intel Xeon).", "r²SCAN single point, 74 runs (spin-polarised): from 16 s (66 atoms, 9 k-points) to 2.5 min (110 atoms, 16 k-points) on 16 vCPUs (AMD EPYC), summing to 61 min.", "PBEsol+U single point, 3 runs (22 atoms, spin-polarised): from 10 s (48 k-points) to 27 s (150 k-points) on 16 vCPUs (AMD EPYC), summing to 48 s.", "PBEsol+U single point, 2 runs (22 atoms, 24 k-points, spin-polarised, light settings): 14 to 17 s each on 4 vCPUs (AMD EPYC).", "PBEsol+U search for the lowest filling of the orbitals, 2 runs (22 atoms, 12 k-points, spin-polarised, light settings): 16 to 24 s each on 4 vCPUs (AMD EPYC).", "PBEsol+U relaxation (22 atoms, 48 k-points, spin-polarised, 5 steps): 12 s on 16 vCPUs (AMD EPYC).", "PBEsol+U single point with band energies, 2 runs (22 atoms, 150 k-points, spin-polarised): 17 s (bands at 45 k-points) and 41 s (bands at 132 k-points) on 16 vCPUs (AMD EPYC).", "PBEsol+U DFPT permittivity and Born charges with their ground state (22 atoms, 48 k-points, further k-points of its own for the field's response, spin-polarised): 80 s on 16 vCPUs (AMD EPYC).", "phono3py and FourPhonon, phonon Boltzmann transport with three-phonon scattering and randomly sampled four-phonon processes, after a fit of force constants to given forces (22 atoms, 294 three-phonon q-points): 7.9 min on 16 vCPUs (AMD EPYC).", "Together these used 19 vCPU-hours."]}}